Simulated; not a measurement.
{"formula": "MgZn7Se8", "space_group": "F-43m", "property": "a calculation that gave no result", "of": {"calculation": "a search for hops corrected by DFT", "settings": {"ion": "Se", "by": "vacancy", "directions": 1}}, "method": {"name": "a search for hops corrected by DFT, for the crystal as relaxed in r²SCAN", "program": "UPET 0.3.1, and the DFT code"}, "notes": ["The remaining notes are on the crystal's structure and ground state.", "The gap in r²SCAN is typically 20 to 30% too narrow, by our tests."], "structure": {"cell": {"a": 11.402}, "sites": [["Mg", "4a", 0, 0, 0], ["Zn", "4b", 0.5, 0.5, 0.5], ["Zn", "24g", 0, 0.25, 0.25], ["Se", "16e", 0.128, 0.128, 0.128], ["Se", "16e", 0.6251, 0.6251, 0.6251]], "relaxed_in": "r²SCAN", "starting_structure": "an ordered model of a disordered alloy, made by putting other elements into a structure from the Materials Project or the Crystallography Open Database and relaxing it with the learned potential PET-OMat"}, "ground_state": {"method": "r²SCAN", "program": "dft", "energy_above_hull_meV_per_atom": 9, "magnetic_order": "none"}, "notes_on_the_results": {"notes": ["No barrier is given for Se by vacancies, since DFT moves the vacancy's atoms so far from the learned potential's places that it may be another one. The search ran in the learned potential PET-MAD, in a supercell of 64 atoms that repeats every 11.4 Å, with the crystal's lattice held. The vacancy is made by removing Se²⁻, against a uniform background charge. As the potential relaxes it in this supercell, without DFT, the vacancy is lowest at Se1. It is 0.18 eV higher at Se2. In r²SCAN, Se2 is the lowest, and Se1 is 0.23 eV higher. As DFT relaxed Se1, an atom moved 1.3 Å, so its energy may be another form's. Energies are counted from the vacancy's lowest form, and the potential's values, in the same supercell, are in brackets. Those come from structures that the potential relaxed and DFT didn't. The vacancy's hop calculated in r²SCAN is one from Se2 to Se1, of 4.03 Å along ⟨110⟩, with its saddle at 1.47 eV (1.67). For the lowest vacancy, DFT's energy is that of a structure which the potential relaxed and DFT didn't. The potential's own energies, on structures that it relaxed and DFT didn't, give 1.67 eV in this supercell. Taken as they stand, DFT's give a path in all three directions at 1.47 eV. That figure fails a check, so it may be far off, and doesn't count as a value. The potential's own figures are also in doubt, since the vacancy's forms shift against each other by 0.59 eV between supercells of 64 and 256 atoms. Within one search, any second potential only recalculates the energies, with no atom moved, and its figures aren't given here."]}, "run_times": {"this_calculation": ["The learned potential PET-MAD, relaxations and nudged elastic bands for a vacancy's hops (63 atoms, at least 5 paths, minima and saddles relaxed again with 255 atoms): 6.9 min on 16 vCPUs (Intel Xeon).", "The learned potential PET-MAD, finite-difference Hessian to precondition DFT's steps, 3 runs (63 atoms): 58 to 59 s each on 4 vCPUs (AMD EPYC), summing to 2.9 min.", "r²SCAN single point, 13 runs (63 atoms, 1 k-point, charged cell): 20 to 34 s each on 4 vCPUs (AMD EPYC), summing to 5.7 min.", "Together these used 2.4 vCPU-hours."]}}